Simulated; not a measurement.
{"formula": "Ag7MgF12", "space_group": "R-3", "property": "relaxed structure and formation energy", "method": {"name": "r²SCAN", "program": "dft", "known_error": "On oxides and halides in our tests, it missed measured formation enthalpies by 0.07 eV per atom and volumes by 1% on average. Its competing phases and elements may have used any of our builds. Put on one zero, their energies agreed within 0.13 meV per atom in nine of ten, but about one magnetic run in fifty ended in another state."}, "notes": ["The hull is built from a list of measured and predicted phases of these elements, in the same method. Most of those were relaxed by a learned potential and then loosely by DFT, which in a few left the potential's cell as it was.", "In our tests the cohesive energies of 22 transition metals missed by 0.4 eV per atom on average, and a compound carries its elements' errors in proportion.", "The states at the Fermi level are averaged over about 0.1 eV.", "A label such as Ag1 counts that element's sites, in the structure's order.", "The formation energy is relative to fcc Ag, hcp Mg and F₂ molecules.", "Our list of phases has no other structure of this formula, so none was compared.", "Without a U, r²SCAN can turn an insulating oxide or halide with moments into a metal.", "r²SCAN can give a metal moments that are too large, or that the real one lacks, and can choose the wrong order."], "caution": "Some of these results are doubtful; see the notes after them.", "values": {"formation_energy_eV_per_atom": -1.541, "energy_above_hull_meV_per_atom": 103, "cohesive_energy_eV_per_atom": 3.16, "band_gap_eV": 0.0, "states_at_fermi_level_per_eV_per_atom": 0.29, "unenhanced_sommerfeld_coefficient_mJ_per_K2_per_mol_of_atoms": 0.69, "density_g_per_cm3": 4.11, "volume_Å3_per_atom": 20.33, "magnetic_order": "ferromagnetic", "kind_of_order_is_decided_in_this_method": false, "net_moment_μB_per_formula_unit": 3.0, "dimensions_of_bonding": 3, "is_polar": false, "nearest_neighbours_Å": {"Mg–F": 1.98, "Ag–F": 2.18}, "neighbours": {"Ag1": "6 F at 2.42 Å", "Ag2": "5 F (4 at 2.18 to 2.23 and 1 at 2.66 Å)", "Mg": "6 F at 1.98 Å [MgF₆ octahedron]", "F1": "3 Ag (1 at 2.18, 1 at 2.19 and 1 at 2.23 Å)", "F2": "1 Mg at 1.98 Å and 3 Ag (1 at 2.22, 1 at 2.42 and 1 at 2.66 Å)"}, "shortest_distances_of_other_pairs_Å": {"Ag–Mg": 2.95, "Ag–Ag": 3.36}, "lowest_mixture_of_other_formulas": [{"formula": "Ag3F4", "space_group": "I-42d", "share_of_atoms": 0.525, "formation_energy_eV_per_atom": -1.241, "structure_is_by_analogy": true}, {"formula": "AgMgF3", "space_group": "R-3c", "share_of_atoms": 0.25, "formation_energy_eV_per_atom": -2.775, "structure_is_from": "the Materials Project"}, {"formula": "AgF2", "space_group": "Pbca", "share_of_atoms": 0.225, "formation_energy_eV_per_atom": -1.328, "structure_is_from": "the Materials Project"}], "energy_above_that_mixture_meV_per_atom": 103}, "structure": {"cell": {"a": 15.442, "c": 5.908}, "sites": [["Ag", "3a", 0, 0, 0], ["Ag", "18f", 0.0766, 0.2457, 0.5075], ["Mg", "3b", 0, 0, 0.5], ["F", "18f", 0.0466, 0.6032, 0.0177], ["F", "18f", 0.0463, 0.9265, 0.6949]], "relaxed_in": "r²SCAN", "before_relaxation": {"source": "a calculated one from the Alexandria database", "space_group": "R-3", "cell": {"a": 15.734, "c": 5.973}, "sites": [["Ag", "3a", 0, 0, 0], ["Ag", "18f", 0.0758, 0.246, 0.5077], ["Mg", "3b", 0, 0, 0.5], ["F", "18f", 0.043, 0.6016, 0.0298], ["F", "18f", 0.0526, 0.9333, 0.6988]]}}, "notes_on_the_results": {"notes": ["DFT reaches this structure both by itself and after a learned potential has taken the relaxation's first steps. No distortion of lower symmetry was looked for, except any that an order of spins or orbitals brings, so the crystal may be unstable against one.", "Through its 6 F, Ag1 shares faces with 2 Mg, and corners with 12 Ag (Ag–F–Ag 125 to 147°). Through its 5 F, Ag2 shares edges with 3 Ag and 1 Mg, and corners with 4 Ag (Ag–F–Ag 125 to 158°). Through its 6 F, Mg shares faces with 2 Ag, and edges with 6 Ag.", "The magnetic order is undecided, since the lowest states are too close to rank with confidence.", "Its Fermi level lies about 0.6 eV below a gap of about 1.5 eV, with 3 holes between them for every 20 atoms."]}, "run_times": {"relaxation_and_ground_state": ["The learned potential PET-MAD, first guess at the structure, which DFT may not use (20 atoms): 18 s on 4 vCPUs (AMD EPYC).", "r²SCAN single point, 2 runs (20 atoms, 28 k-points, spin-polarised): 22 to 23 s each on 4 vCPUs (AMD EPYC).", "r²SCAN single point, 14 runs: from 5 s (20 atoms, 112 k-points, light settings) to 2.6 min (40 atoms, 160 k-points, spin-polarised) on 16 vCPUs (AMD EPYC), summing to 8.2 min.", "r²SCAN relaxation, 5 runs (20 atoms, spin-polarised): from 17 s (54 k-points, 5 steps) to 2.1 min (320 k-points, 2 steps) on 16 vCPUs (AMD EPYC), summing to 4.9 min.", "r²SCAN single point with band energies, 2 runs (20 atoms, 320 k-points, spin-polarised): 42 s (bands at 18 k-points) and 53 s (bands at 133 k-points) on 16 vCPUs (AMD EPYC).", "Together these used 4.0 vCPU-hours."]}}